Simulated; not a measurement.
{"formula": "La2NCl3", "space_group": "Ibam", "property": "Bader charges", "method": {"name": "r²SCAN, with Bader's analysis of the density", "program": "our DFT code", "known_error": "In our tests on over 100 crystals, our DFT code's and VASP's mean charges of an element differed by 0.01 e in the median, and by about 0.3 e at most, in perchlorates, where our DFT code's match a calculation with all the electrons."}, "notes": ["A Bader charge is not an oxidation state: in a salt it's usually smaller, and in an alloy it also counts how the atoms share the space.", "Our own script averages the atoms' charges, and gives any maximum of the density on a bond between two like atoms of a non-metal or metalloid to those atoms.", "The remaining notes are on the crystal's structure and ground state.", "The gap of a halide in r²SCAN is typically 25 to 35% too narrow, by our tests."], "caution": "The crystal's structure or ground state is in some doubt; see the notes after the results.", "values": {"mean_charges_e": {"La": 2.0, "N": -1.66, "Cl": -0.78}, "mean_basin_volumes_Å3": {"La": 21.2, "N": 15.3, "Cl": 30.2}}, "structure": {"cell": {"a": 6.946, "b": 13.829, "c": 6.171}, "sites": [["La", "8j", 0.177, 0.0937, 0], ["N", "4a", 0, 0, 0.25], ["Cl", "4b", 0.5, 0, 0.25], ["Cl", "8j", 0.1886, 0.8031, 0]], "relaxed_in": "r²SCAN", "starting_structure": "a calculated one from the Materials Project"}, "ground_state": {"method": "r²SCAN", "program": "our DFT code", "energy_above_hull_meV_per_atom": 0, "magnetic_order": "none"}, "notes_on_the_results": {"notes": ["The remaining notes are on the crystal's structure and ground state.", "Learned potentials relaxed some other structures of this formula and put them higher, and DFT didn't calculate them, so one may still be lower."]}, "run_times": {"this_property": ["Our DFT code, r²SCAN single point with Bader charges (12 atoms, 128 k-points): 21 s on 4 vCPUs (AMD EPYC)."]}}